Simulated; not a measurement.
{"formula": "K3NaSn3Se8", "space_group": "P4/nbm", "property": "relaxed structure and ground state", "method": {"name": "rVV10", "program": "VASP 6.6.1", "in_general": "The crystal is relaxed with density functional theory in VASP, a plane-wave PAW code, using rVV10, a nonlocal van der Waals functional, with spin. DFT starts from a learned potential's guess (PET-MAD or PET-OMat) where that lies near the starting structure, and from the starting structure too where the guess goes far. A few collinear magnetic orders are tried wherever a moment survives, and the relaxation keeps the starting symmetry unless such an order lowers it. All this is at 0 K, for perfectly ordered crystals, without zero-point energy, spin–orbit coupling or a Hubbard U. VASP gives the energies, forces and stresses, and our own optimiser moves the atoms and the cell, with the stress corrected for the finite cutoff."}, "values": {"volume_Å3_per_atom": 30.89, "density_g_per_cm3": 4.04, "formation_energy_eV_per_atom": -0.769, "band_gap_eV": 1.11, "least_direct_gap_eV": 1.11, "magnetic_order": "none"}, "structure": {"origin_choice": 2, "cell": {"a": 8.17, "c": 13.885}, "sites": [["K", "2a", 0.25, 0.25, 0], ["K", "4g", 0.25, 0.25, 0.2745], ["Na", "2c", 0.75, 0.25, 0], ["Sn", "2d", 0.75, 0.25, 0.5], ["Sn", "4h", 0.75, 0.25, 0.2429], ["Se", "8m", 0.064, 0.936, 0.1427], ["Se", "8m", 0.0808, 0.9192, 0.6242]], "relaxed_in": "rVV10", "starting_structure": "a measured one from the Crystallography Open Database", "before_relaxation": {"space_group": "P4/nbm", "origin_choice": 2, "cell": {"a": 8.121, "c": 13.672}, "sites": [["K", "2a", 0.25, 0.25, 0], ["K", "4g", 0.25, 0.25, 0.2773], ["Na", "2c", 0.75, 0.25, 0], ["Sn", "2d", 0.75, 0.25, 0.5], ["Sn", "4h", 0.75, 0.25, 0.2458], ["Se", "8m", 0.0689, 0.9311, 0.1473], ["Se", "8m", 0.0858, 0.9142, 0.622]]}}, "measured": ["Measured at an unlisted temperature: a = 8.121 Å and c = 13.672 Å (Chen et al., Acta Crystallographica C, 2000; COD 2011406). The relaxed volume is 2.8% larger. In the measured cell, the relaxed fractional coordinates put every atom within 0.09 Å of its measured place."], "notes_on_the_results": {"notes": ["Relaxed K₃NaSn₃Se₈: space group P4/nbm, 30 atoms in the primitive cell, 30.89 Å³ per atom, 4.04 g/cm³", "Neighbours: K1 has 8 Se at 3.58 Å. K2 has 8 Se (4 at 3.35 and 4 at 3.50 Å). Na has 4 Se at 2.92 Å [NaSe₄ tetrahedron, angles 95 to 117°]. Sn1 and Sn2 have 4 Se at 2.56 to 2.69 Å [SnSe₄ tetrahedron, angles 93 to 116°]. Se1 has 1 Sn at 2.56 Å, 1 Na at 2.92 Å and 4 K (2 at 3.50 and 2 at 3.58 Å). Se2 has 2 Sn at 2.61 and 2.69 Å (85° apart) and 2 K at 3.35 Å. The shortest Na–Sn distance is 3.37 Å, Sn–Sn 3.57 Å and K–K 3.81 Å.", "Formation energy: −0.769 eV per atom, from bcc K (space group Im-3m), bcc Na (space group Im-3m), grey Sn (space group Fd-3m) and trigonal Se (space group P3_121).", "Magnetism: no moments survive from a start with parallel spins.", "Band gap (rVV10): 1.11 eV, direct, at Γ."]}, "run_times": {"this_calculation": ["The learned potential PET-MAD, first guess at the structure, which DFT may not use (30 atoms): 18 s on 4 vCPUs (AMD EPYC).", "VASP, rVV10 single point, 2 runs (30 atoms): 3.1 min (8 k-points, spin-polarised, light settings) and 4.3 min (36 k-points) on 32 vCPUs (AMD EPYC).", "The learned potential PET-OMat, finite-difference Hessian to precondition DFT's relaxation (30 atoms): 17 s on 4 vCPUs (AMD EPYC).", "VASP, rVV10 relaxation (30 atoms, 8 k-points, 4 steps): 7.3 min on 32 vCPUs (AMD EPYC).", "VASP, rVV10 single point with band energies (30 atoms, 18 k-points, bands at 69 k-points): 16 min on 32 vCPUs (AMD EPYC).", "Together these used 16 vCPU-hours."]}}